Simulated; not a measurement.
{"molecule": "Si(OH)(OMe)3", "what": "The cross section and rate for the ionisation of hydroxytrimethoxysilane by electrons, with its polarisability, in the gas", "formula": "C3H10O4Si", "ligands": {"OH": "hydroxo", "OMe": "methoxo"}, "about": "Each species is calculated as one molecule in vacuum, in its lowest form found. Molecules are chosen to fill series, and some have never been made.", "series": ["The ions of Si(OMe)3X, in the gas", "The ions of Si(OH)X3, in the gas", "The ions of Si(OH)₄₋ₙ(OMe)ₙ, in the gas", "The ions of Si(OH)(OMe)ₙ, in the gas"], "method": {"structure": "The lowest form found of the neutral, a singlet, from starts that the learned potential OrbMol-v2 proposed. It was relaxed in ωB97X-D3(BJ), in PySCF.", "cross_section": "The binary-encounter-Bethe (BEB) model of Kim and Rudd (Phys. Rev. A 50, 3954), a formula with no fitted constant, on the binding and kinetic energies of Hartree–Fock orbitals from PySCF 2.15.1. Those are in def2-TZVP. The level with the largest share (98%) of the orbital that ωB97X-D3(BJ)'s ion lacks is moved to ωB97M-V's vertical ionisation energy, as is any that lies above that, and the others keep Hartree–Fock's energies, which are often too deep. The rates depend strongly on those levels, so they're rougher than the peak. It's the total over all the ions that a collision gives, but leaves out excitation followed by autoionisation. Orbitals of like energies are listed together. Atoms beyond Ne have that basis uncontracted, and SBKJC core potentials, after Huo and Kim (Chem. Phys. Lett. 319, 576). Ionisation from those cores is left out.", "on_G₀W₀'s_levels": "The same sum, on ωB97X-D3(BJ)'s orbitals in that basis, with their binding energies from PySCF's G₀W₀ (density-fitted, by analytic continuation), and with no level moved. Each estimates a band of the photoelectron spectrum, without spin–orbit coupling, though beyond about 20 eV a real band often breaks up into satellites. Levels that DFT puts deeper than 40 eV only keep DFT's energies, and are marked so. A level's make-up is Löwdin's, in the free atoms' orbitals.", "dipole_and_polarisability": "ωB97M-V without its VV10 term, in PySCF, with all electrons in x2c-TZVPPall and diffuse functions. The polarisability is the electronic part alone, from the dipole in small static fields."}, "checks_against_measurements": ["On 13 measured peak cross sections of main-group molecules (etchants, CO2 and halides of Si, Ga, Ge and Sn), BEB on Hartree–Fock's levels is off by a mean of 1.54 Å² (20.6%), and it misses the limits that were set beforehand (20% in values, 50% in their differences, and 85% of those with the right sign). Its mean signed error is -9.8%, and its largest is 3.71 Å². Its differences between related molecules are 38% off, and 10 of the 11 that are clearly not zero have the right sign. On those 13, BEB on G₀W₀'s levels is off by 22.7%, and misses the limits too. On 7 more (alcohols, oxides of nitrogen and C2H2), which are too few to judge, the two are off by 12.5% and 20.6%, or 16.1% and 19.5% with a rough value for SiMe4.", "The rates, and the cross sections away from the peak, aren't checked.", "On 240 measured photoelectron bands up to 20 eV, of 50 small closed-shell molecules with no metal (matched in order), G₀W₀ is off by a mean of 0.24 eV (1.6%) and at most 1.0 eV, which passes the limit of 3% that was set beforehand. On 58 measured first bands of closed shells, many with heavy atoms, G₀W₀ is off by a mean of 0.15 eV (1.3%) and at most 0.5 eV, which passes the limit of 3% that was set beforehand. Radicals' aren't checked.", "On 16 measured polarisabilities (of hydrides, halides, three metallocenes and OsO4), ωB97M-V is off by a mean of 0.31 Å³ (3.6%), which passes the limit of 6% that was set beforehand, as do its trends. It had no case like this one, so this counts as unchecked."], "vertical_ionisation_energy_eV": {"ωB97M-V": 10.53, "PBE0-D3(BJ)": 10.03, "r²SCAN-D4": 9.58, "B2GP-PLYP-D3(BJ)": 10.53, "CCSD(T)": 10.78}, "Hartree–Fock_orbitals_[binding_eV,kinetic_eV,electrons]": [[12.3, 53.7, 4, "moved to the ionisation energy"], [12.6, 50.7, 2], [13.0, 49.7, 4], [13.5, 45.6, 2], [14.2, 56.0, 2], [15.0, 57.1, 2], [16.2, 40.1, 2], [16.3, 44.3, 2], [16.7, 36.7, 2], [17.0, 41.3, 4], [17.2, 37.1, 2], [18.1, 42.9, 4], [18.8, 45.3, 2], [20.4, 44.4, 2], [25.2, 41.3, 6], [36.4, 71.3, 6], [37.5, 64.3, 2], [306.9, 436.0, 6], [559.2, 794.4, 8]], "BEB_cross_section_Å²": {"12 eV": 0.248, "15 eV": 1.23, "20 eV": 4.12, "30 eV": 9.55, "50 eV": 14.8, "70 eV": 16.4, "100 eV": 16.6, "200 eV": 13.9, "500 eV": 8.48, "1000 eV": 5.22}, "its_peak": {"eV": 88, "Å²": 16.7}, "BEB_rate_coefficient_for_Maxwellian_electrons_m³_per_s": {"kT = 2 eV": {"value": 1.9e-16, "with_the_methods'_highest_and_lowest_ionisation_energies": [1.7e-16, 2.9e-16]}, "kT = 3 eV": {"value": 1.9e-15, "with_the_methods'_highest_and_lowest_ionisation_energies": [1.8e-15, 2.4e-15]}, "kT = 5 eV": {"value": 1.5e-14, "with_the_methods'_highest_and_lowest_ionisation_energies": [1.5e-14, 1.7e-14]}, "kT = 10 eV": {"value": 9.3e-14, "with_the_methods'_highest_and_lowest_ionisation_energies": [9.2e-14, 9.9e-14]}}, "on_G₀W₀'s_levels": {"G₀W₀_levels_[binding_eV,kinetic_eV,electrons,make-up]": [[11.0, 57.9, 4, "75% O 2p"], [11.4, 54.6, 2, "70% O 2p"], [11.8, 53.8, 4, "64% O 2p"], [12.4, 50.2, 2, "56% O 2p, 20% H 1s"], [12.8, 55.4, 2, "80% O 2p"], [13.6, 58.1, 2, "81% O 2p"], [15.1, 37.7, 2, "46% C 2p, 26% O 2p"], [15.2, 41.8, 2, "41% C 2p, 35% O 2p"], [15.5, 34.7, 2, "48% C 2p, 25% O 2p"], [15.7, 39.4, 4, "39% C 2p, 37% O 2p"], [15.9, 35.1, 2, "44% C 2p, 32% O 2p"], [16.6, 43.2, 4, "49% O 2p, 28% C 2p"], [17.4, 45.8, 2, "55% O 2p"], [18.8, 44.8, 2, "56% O 2p"], [22.5, 44.1, 4, "38% C 2s, 31% H 1s"], [22.9, 41.1, 2, "37% C 2s, 27% H 1s"], [31.1, 71.7, 6, "68% O 2s"], [32.1, 63.6, 2, "63% O 2s"], [280.8, 435.6, 6, "99% C 1s", "DFT's"], [522.8, 793.8, 8, "100% O 1s", "DFT's"]], "BEB_cross_section_Å²": {"12 eV": 0.201, "15 eV": 1.59, "20 eV": 5.26, "30 eV": 11.3, "50 eV": 16.8, "70 eV": 18.5, "100 eV": 18.5, "200 eV": 15.3, "500 eV": 9.29, "1000 eV": 5.7}, "its_peak": {"eV": 84, "Å²": 18.7}, "BEB_rate_coefficient_for_Maxwellian_electrons_m³_per_s": {"kT = 2 eV": 2.3e-16, "kT = 3 eV": 2.4e-15, "kT = 5 eV": 1.8e-14, "kT = 10 eV": 1.1e-13}, "agreement": "Its first level, at 10.96 eV, is 4% above ωB97M-V's vertical ionisation energy. Its peak is 12% above that on Hartree–Fock's levels, and its rate at kT = 3 eV is 25% above theirs."}, "in_ωB97M-V": {"dipole_moment_D": 0.33, "mean_polarisability_Å³": 11.3}, "atoms_in_ωB97X-D3(BJ)_Å": "Si 0.000 0.000 0.000; O 1.236 -0.230 -1.048; H 1.082 -0.854 -1.763; C -0.896 2.423 -0.692; O -1.140 1.035 -0.526; H -0.594 2.888 0.261; H -1.824 2.898 -1.043; H -0.104 2.601 -1.439; C -1.912 -1.585 0.979; O -0.715 -1.447 0.226; H -2.182 -2.651 1.004; H -2.736 -1.015 0.520; H -1.773 -1.231 2.015; C 1.749 0.067 2.019; O 0.634 0.644 1.356; H 1.988 0.687 2.896; H 2.629 0.030 1.356; H 1.522 -0.957 2.361", "run_times": ["ωB97X-D3(BJ) relaxations of a neutral species, with its vibrations, and its single points in four functionals and with spin–orbit coupling, and its ions at that structure, its Hartree–Fock orbitals and its dipole in small fields, in PySCF (18 atoms): 625 s on 8 vCPUs (AMD EPYC).", "ωB97X-D3(BJ) single points of a neutral and its cation, with the neutral's Hartree–Fock orbitals and G0W0 levels, in PySCF (18 atoms): 183 s on 8 vCPUs (AMD EPYC)."]}